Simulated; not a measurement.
{"formula": "C3H7N9O", "space_group": "P2_1/c", "property": "Bader charges", "method": {"name": "r²SCAN+rVV10, with Bader's analysis of the density", "program": "our DFT code", "known_error": "In our tests on over 100 crystals, our DFT code's and VASP's mean charges of an element differed by 0.01 e in the median, and by about 0.3 e at most, in perchlorates, where our DFT code's match a calculation with all the electrons."}, "notes": ["Sites are numbered by element in the order of the structure's list, and are given only where an element's atoms differ by 0.05 e or more.", "A Bader charge is not an oxidation state: in a salt it's usually smaller, and in an alloy it also counts how the atoms share the space.", "Our own script averages the atoms' charges, and gives any maximum of the density on a bond between two like atoms of a non-metal or metalloid to those atoms.", "The remaining notes are on the crystal's structure and ground state.", "In a crystal of molecules, the gap in r²SCAN+rVV10 was typically 35 to 45% narrower than by G₀W₀ in our tests."], "structure": {"cell": {"a": 3.522, "b": 13.552, "c": 15.13, "beta": 89.61}, "sites": [["C", "4e", 0.0601, 0.1282, 0.2471], ["C", "4e", 0.213, 0.1673, 0.3273], ["C", "4e", 0.3829, 0.2217, 0.919], ["H", "4e", 0.171, 0.5177, 0.9159], ["H", "4e", 0.1859, 0.6308, 0.958], ["H", "4e", 0.3114, 0.6918, 0.819], ["H", "4e", 0.3197, 0.5724, 0.7818], ["H", "4e", 0.3074, 0.0738, 0.9191], ["H", "4e", 0.3417, 0.1108, 0.6424], ["H", "4e", 0.4474, 0.6263, 0.4882], ["O", "4e", 0.2139, 0.2325, 0.8386], ["N", "4e", 0.0665, 0.0327, 0.2245], ["N", "4e", 0.1086, 0.5903, 0.9034], ["N", "4e", 0.096, 0.5304, 0.3548], ["N", "4e", 0.1018, 0.6836, 0.3154], ["N", "4e", 0.1966, 0.6195, 0.3783], ["N", "4e", 0.3659, 0.1216, 0.3929], ["N", "4e", 0.3755, 0.6188, 0.8349], ["N", "4e", 0.4354, 0.1322, 0.9502], ["N", "4e", 0.4797, 0.1925, 0.4533]], "relaxed_in": "r²SCAN+rVV10", "starting_structure": "a measured one from the Crystallography Open Database"}, "values": {"mean_charges_e": {"C": 1.34, "H": 0.5, "O": -1.14, "N": -0.71}, "charges_of_unlike_sites_e": {"C1": 1.08, "C2": 1.17, "C3": 1.77, "H1": 0.45, "H2": 0.47, "H3": 0.51, "H4": 0.5, "H5": 0.52, "H6": 0.51, "H7": 0.52, "N1": -0.73, "N2": -0.79, "N3": -0.16, "N4": -0.74, "N5": -0.16, "N6": -0.81, "N7": -0.86, "N8": -1.36, "N9": -0.77}, "mean_basin_volumes_Å3": {"C": 5.6, "H": 2.7, "O": 14.7, "N": 14.3}}, "ground_state": {"method": "r²SCAN+rVV10", "program": "our DFT code", "energy_above_hull_meV_per_atom": 257, "magnetic_order": "none"}, "notes_on_the_results": {"notes": ["The remaining notes are on the crystal's structure and ground state.", "Its volume ends 9% smaller than in the measured structure from which it began. The calculation leaves out thermal and zero-point expansion."]}, "run_times": {"this_property": ["Our DFT code, r²SCAN+rVV10 single point with Bader charges (80 atoms, 56 k-points): 49 s on 16 vCPUs (Intel Xeon)."]}}